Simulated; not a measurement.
{"formula": "Cs2KF3", "space_group": "Immm", "property": "band gap", "method": {"name": "HSE06, without phonons or spin–orbit coupling, but for the values that name the coupling", "program": "dft"}, "values": {"band_gap_eV": 7.4, "gap_type": "direct", "valence_top_at": "Γ", "conduction_bottom_at": "Γ", "least_direct_gap_eV": 7.4, "band_gap_with_spin_orbit_eV": 7.39}, "structure": {"cell": {"a": 4.05, "b": 5.823, "c": 12.39}, "sites": [["Cs", "4i", 0, 0, 0.3318], ["K", "2a", 0, 0, 0], ["F", "2d", 0.5, 0, 0.5], ["F", "4j", 0.5, 0, 0.145]], "relaxed_in": "r²SCAN", "starting_structure": "a calculated one from the Alexandria database"}, "ground_state": {"method": "r²SCAN", "program": "dft", "energy_above_hull_meV_per_atom": 24, "band_gap_eV": 6.24, "magnetic_order": "none"}, "notes_on_the_results": {"notes": ["The gap with spin–orbit coupling is HSE06's, less the 0.01 eV that the coupling takes from the gap in r²SCAN on this structure."], "on_the_method": {"known_error": "In our tests on 19 halides to which it gave over 6 eV, HSE06 was 2 eV narrower than the measured gap on average."}}, "run_times": {"this_property": ["HSE06 single point with band energies (6 atoms, 48 k-points, bands at 3 k-points): 7 s on 16 vCPUs (Intel Xeon).", "r²SCAN+SOC single point with band energies (6 atoms, 64 k-points, with a search for the band edges over many further k-points): 6 s on 16 vCPUs (Intel Xeon).", "Together these used 3.5 vCPU-minutes.", "Of these, the runs added for a study of the band edges with spin–orbit coupling (methods run: r²SCAN+SOC) used 96 vCPU-seconds.", "A calculation may also rest on runs that weren't added for it."]}}